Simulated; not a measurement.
{"formula": "ZrV2Ga4", "space_group": "I4/mmm", "property": "surface energy and work function", "of": {"face": "(1 0 1)", "termination": "2 Ga, with V at 0.22 Å beneath it as cut"}, "method": {"name": "r²SCAN on a slab", "program": "dft", "known_error": "In our r²SCAN tests on four faces of Fe and Ni, work functions were 0.25 to 1.0 eV too low, and Fe's mean surface energy matched measurement; other magnets' are untested."}, "notes": ["The slab was started in the crystal's magnetic order, and no other was tried at the face.", "The surface stress is rough: in our test on one face of a metal, it went from 0.8 to 1.9 N/m with the mesh and the thickness.", "The moments are sizes, for each element's outermost atoms, however deep those lie. Each is within a sphere whose radius is about 0.4 of its atom's shortest bond, so a change in that bond at the face changes the value by that alone.", "The slab is bare and stoichiometric. A learned potential (PET-OMat) chose its cut and starting positions, from which r²SCAN relaxed it. A reconstruction may have been missed, and no other thickness was tried."], "caution": "The crystal's structure or ground state is in some doubt; see the notes after the results.", "values": {"surface_energy_J_per_m2": 1.55, "work_function_eV": 4.62, "tensile_surface_stress_averaged_over_directions_N_per_m": 1.9, "outer_atoms_move_out_from_slab_middle_A": {"Ga": 0.0}, "moment_within_spheres_of_topmost_atoms_μB": {"V": 1.85}, "their_moment_within_spheres_in_the_crystal_μB": {"V": 1.43}}, "structure": {"cell": {"a": 6.453, "c": 5.219}, "sites": [["Zr", "2a", 0, 0, 0], ["V", "4d", 0, 0.5, 0.25], ["Ga", "8h", 0.3032, 0.3032, 0]], "relaxed_in": "r²SCAN", "starting_structure": "a calculated one from the Materials Project", "slab": {"atoms": 42, "thickness_A": 12.2, "surface_cell": {"a": 6.45, "b": 8.3, "gamma": 90.0}}}, "ground_state": {"method": "r²SCAN", "program": "dft", "energy_above_hull_meV_per_atom": 0, "magnetic_order": "antiferromagnetic"}, "notes_on_the_results": {"notes": ["The cut breaks 14.9 Ga–Ga (2.54 to 2.78 Å), 14.9 V–Ga (2.67 Å), 14.9 Zr–Ga (3.17 Å), 7.5 Zr–V (3.48 Å) and 3.7 V–V (2.61 Å) bonds per nm², for the two new faces together.", "The remaining notes are on the crystal's structure and ground state.", "Only some starts reach its moments, and DFT often gives such a metal moments that the real one lacks, so this one's may not be real."]}, "run_times": {"this_property": ["The learned potential PET-OMat, first guess at the structure, which DFT may not use (14 atoms): 8 s on 4 vCPUs (Intel Xeon).", "The learned potential PET-OMat, screening and relaxations of candidate slabs, 4 runs: from 73 s (at most 96 atoms, 1 face) to 4.0 min (at most 96 atoms, 9 faces) on 16 vCPUs (AMD EPYC), summing to 9.0 min.", "r²SCAN relaxation in a fixed cell, 3 runs (spin-polarised, cell with vacuum, 6 steps): from 62 s (28 atoms, 42 k-points) to 2.1 min (42 atoms, 30 k-points) on 16 vCPUs (AMD EPYC), summing to 5.1 min.", "r²SCAN single point, 6 runs (spin-polarised): from 63 s (14 atoms, 990 k-points) to 2.6 min (42 atoms, 66 k-points, cell with vacuum) on 16 vCPUs (AMD EPYC), summing to 9.1 min.", "Together these used 6.2 vCPU-hours.", "These runs were for 3 cuts of its faces together."]}}